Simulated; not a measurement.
{"series": "Core levels after a step on aminated monoclinic HfO₂(001), with 3.8 bridging NH₂ and 3.8 bridging OH per nm²: HfL₄ binds at N–H and loses L as HL", "what_changes": "the ligand L", "about": "These values are gathered from the members' own records, and the series may have further members that aren't given here. A pair of members is compared in the methods that have both. The methods disagree on it if two put it in opposite orders, each by more than any stated margin, and it's otherwise too close to tell if one is within that margin. Signs are counted likewise. A percentage is null where the mean size is within the margin. Agreement between methods doesn't show that they're right.", "quantities": [{"quantity": "Hf 4f7/2 binding energy from the clean face's vacuum level, in eV", "methods_and_checks": ["Plane-wave PAW DFT in VASP 6.6.1, as the difference of total energies with and without a core hole, corrected on a surface for the hole's periodic images. Each functional takes the same structure, which r²SCAN+rVV10 in our DFT code relaxed, mostly from a learned potential's proposal. Each element's binding energies are tied to one measured line, so the functionals' agreement on their size shows little, and it's their changes between members that test them. The runs have a frozen core, and on our test molecules r²SCAN's 2p shifts of Al, Si, P and S were on average 6 to 7% larger than all-electron PySCF's, by up to 0.6 eV, and some metals' were off by as large a share or more. A small shift whose initial- and final-state parts nearly cancel can be off by a larger one. A member with unlike atoms of an element gives the sort that its note names. Unless the quantity names an element, that atom can be of another element from one member to the next, as the one that binds comes first. Outside metals each face has its own zero, its vacuum level, so a change of binding energy between faces includes that of their potentials, and spectra wouldn't show it as it stands. Members can differ in their site and coverage, and their own records have the known errors."], "members": [{"member": "Cl", "note": "4f7/2 of Hf in Cl3Hf, bonded to 3 Cl, and to N and 2 O of the surface; its own record has a doubt; its sort is unchecked against measurements", "r²SCAN": 20.96, "HSE06": 20.95, "PBEsol": 20.56}, {"member": "NMe₂", "note": "4f7/2 of Hf in C6H18HfN3, bonded to 3 N, and to N and 2 O of the surface; its sort is unchecked against measurements", "r²SCAN": 19.86, "HSE06": 19.85, "PBEsol": 19.52}], "agreement": {"margin": 0.1, "all methods": {"on_each_member's_sign": {"agree": 2, "disagree": 0}, "on_each_pair's_order": {"agree": 1, "disagree": 0}}, "HSE06 against r²SCAN": {"on_each_member's_sign": {"agree": 2, "disagree": 0}, "on_each_pair's_order": {"agree": 1, "disagree": 0}, "mean_difference": -0.01, "mean_absolute_difference_as_percent_of_the_mean_size": 0.0, "mean_absolute_difference_in_changes_between_members_as_percent_of_their_mean_size": 0.0}, "PBEsol against r²SCAN": {"on_each_member's_sign": {"agree": 2, "disagree": 0}, "on_each_pair's_order": {"agree": 1, "disagree": 0}, "mean_difference": -0.37, "mean_absolute_difference_as_percent_of_the_mean_size": 1.8, "mean_absolute_difference_in_changes_between_members_as_percent_of_their_mean_size": 5.5}}}, {"quantity": "shift from the substrate's own line, of a surface atom that the species has changed, in eV", "methods_and_checks": ["Plane-wave PAW DFT in VASP 6.6.1, as the difference of total energies with and without a core hole, corrected on a surface for the hole's periodic images. Each functional takes the same structure, which r²SCAN+rVV10 in our DFT code relaxed, mostly from a learned potential's proposal. Each element's binding energies are tied to one measured line, so the functionals' agreement on their size shows little, and it's their changes between members that test them. The runs have a frozen core, and on our test molecules r²SCAN's 2p shifts of Al, Si, P and S were on average 6 to 7% larger than all-electron PySCF's, by up to 0.6 eV, and some metals' were off by as large a share or more. A small shift whose initial- and final-state parts nearly cancel can be off by a larger one. A member with unlike atoms of an element gives the sort that its note names. Unless the quantity names an element, that atom can be of another element from one member to the next, as the one that binds comes first. Outside metals each face has its own zero, its vacuum level, so a change of binding energy between faces includes that of their potentials, and spectra wouldn't show it as it stands. Members can differ in their site and coverage, and their own records have the known errors."], "members": [{"member": "Cl", "note": "1s of surface O bonded to 2 Hf, and to Hf of the species; its own record has a doubt; its sort is unchecked against measurements", "r²SCAN": 0.07, "HSE06": 0.1, "PBEsol": 0.09}, {"member": "NMe₂", "note": "1s of surface O bonded to 2 Hf, and to Hf of the species; its sort is unchecked against measurements", "r²SCAN": -0.14, "HSE06": -0.13, "PBEsol": -0.12}], "agreement": {"margin": 0.1, "all methods": {"on_each_member's_sign": {"agree": 1, "disagree": 0, "too_close_to_tell": 1}, "on_each_pair's_order": {"agree": 1, "disagree": 0}}, "HSE06 against r²SCAN": {"on_each_member's_sign": {"agree": 1, "disagree": 0, "too_close_to_tell": 1}, "on_each_pair's_order": {"agree": 1, "disagree": 0}, "mean_difference": 0.02, "mean_absolute_difference_as_percent_of_the_mean_size": 19.0, "mean_absolute_difference_in_changes_between_members_as_percent_of_their_mean_size": 9.5}, "PBEsol against r²SCAN": {"on_each_member's_sign": {"agree": 1, "disagree": 0, "too_close_to_tell": 1}, "on_each_pair's_order": {"agree": 1, "disagree": 0}, "mean_difference": 0.02, "mean_absolute_difference_as_percent_of_the_mean_size": 19.0, "mean_absolute_difference_in_changes_between_members_as_percent_of_their_mean_size": 0.0}}}]}